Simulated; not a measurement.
{"formula": "NaYGe2Br8", "space_group": "P-1", "property": "electric field gradients and quadrupole couplings", "method": {"name": "r²SCAN+rVV10", "program": "dft", "known_error": "In our tests on 74 crystals, 83 quadrupole couplings of various elements lay typically 10% from the measured ones, and within 25% four times in five, though small ones can be far off."}, "notes": ["The gradients are for atoms at rest. Vzz is the tensor's principal value of largest size. A coupling is the size of eQVzz/h, for the isotope's tabulated quadrupole moment Q (Stone, IAEA, INDC(NDS)-0833, 2021). A site's number counts its element's sites in the structure's order.", "The remaining notes are on the crystal's structure and ground state.", "The gap of a halide in r²SCAN+rVV10 is typically 25 to 35% too narrow, by our tests."], "structure": {"cell": {"a": 6.395, "b": 6.92, "c": 8.342, "alpha": 88.97, "beta": 90.01, "gamma": 88.55}, "sites": [["Na", "1a", 0, 0, 0], ["Y", "1b", 0, 0, 0.5], ["Ge", "2i", 0.4781, 0.473, 0.2411], ["Br", "2i", 0.2369, 0.829, 0.2594], ["Br", "2i", 0.2401, 0.3344, 0.4804], ["Br", "2i", 0.2654, 0.8595, 0.745], ["Br", "2i", 0.2604, 0.3511, 0.0163]], "relaxed_in": "r²SCAN+rVV10", "starting_structure": "a calculated one from the Alexandria database"}, "values": {"sites": {"Na": {"Vzz_1e21_V_per_m2": 0.47, "asymmetry": 0.5, "isotope": "23Na", "quadrupole_coupling_size_MHz": 1.18, "highest_NQR_line_MHz": 0.616}, "Y": {"Vzz_1e21_V_per_m2": -1.75, "asymmetry": 0.75}, "Ge": {"Vzz_1e21_V_per_m2": -7.16, "asymmetry": 0.32, "isotope": "73Ge", "quadrupole_coupling_size_MHz": 33.9, "highest_NQR_line_MHz": 5.61}, "Br1": {"Vzz_1e21_V_per_m2": 16.1, "asymmetry": 0.61, "Vzz_axis": "at 32° to its shortest bond (to Y)", "isotope": "79Br", "quadrupole_coupling_size_MHz": 120, "highest_NQR_line_MHz": 63.8}, "Br2": {"Vzz_1e21_V_per_m2": 20.9, "asymmetry": 0.76, "Vzz_axis": "towards a neighbouring Ge", "isotope": "79Br", "quadrupole_coupling_size_MHz": 156, "highest_NQR_line_MHz": 85.3}, "Br3": {"Vzz_1e21_V_per_m2": 18.4, "asymmetry": 0.58, "Vzz_axis": "at 13° to its shortest bond (to Ge)", "isotope": "79Br", "quadrupole_coupling_size_MHz": 137, "highest_NQR_line_MHz": 72.5}, "Br4": {"Vzz_1e21_V_per_m2": 25.5, "asymmetry": 0.73, "Vzz_axis": "towards a neighbouring Ge", "isotope": "79Br", "quadrupole_coupling_size_MHz": 190, "highest_NQR_line_MHz": 103}}}, "ground_state": {"method": "r²SCAN+rVV10", "program": "dft", "energy_above_hull_meV_per_atom": 31, "magnetic_order": "none"}, "notes_on_the_results": {"notes": ["By Löwdin's projections, Br2's p orbital along the axis of Vzz holds 1.64 electrons, and the two across it 1.85 each on average; Br3's p orbital along the axis of Vzz holds 1.68 electrons, and the two across it 1.88 each on average; Br4's p orbital along the axis of Vzz holds 1.60 electrons, and the two across it 1.87 each on average. These counts move charge from anions to cations, so they compare only between sites with like neighbours, and to about 0.03 electron. In our tests such counts followed large changes of a gradient, but not always those of about 10%."]}, "run_times": {"this_property": ["r²SCAN+rVV10 single point with electric field gradients (12 atoms, 108 k-points): 12 s on 16 vCPUs (Intel Xeon).", "r²SCAN+rVV10 single point (12 atoms, 108 k-points): 23 s on 16 vCPUs (Intel Xeon).", "Together these used 9.3 vCPU-minutes."]}}